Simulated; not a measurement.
{"material": "P6₃/mmc Ru(0001) on P4/mmm FePd(101)", "family": "joints between two conductors", "design": {"substrate": "FePd", "film": "Ru", "fit": 1}, "method": "One abrupt interface between two stoichiometric slabs in vacuum, at 0 K, with the film strained to the substrate. Indices are on the axes of each space group's standard setting. Each crystal was relaxed beforehand in r²SCAN+rVV10 in VASP. The learned potential PET-MAD ranked its faces and endings, and with D3 chose the arrangement, and but for magnetic metals and some other magnets set the film's thinning and inner displacements and each slab's far face, which DFT holds as they are. r²SCAN+rVV10 in our DFT code (PAW, 480 eV, dipole correction) relaxed up to 6 Å on each side of the interface, and the same atoms of each slab alone, for up to three pairs of endings. The values are those of the pair with the highest work of separation less the cost of its two cuts, which is the potential's less what the bare slabs gain in DFT.", "check_against_measurements": {"summary": "The works were compared with published values for 30 pairs. The 6 pairs of solid elements, whose values rest on estimated surface energies, were 0.27 J/m² off (root mean square), but the 24 of a metal on a carbide, nitride or boride, mostly measured as liquid drops and then raised by 28% (the median by which the solid metals' calculated surface energies exceed their liquids' measured surface tensions), were 1.3 J/m² too high on average, and their differences hardly beat predicting none (1.15 against 1.26 J/m²). The work functions of 41 faces, nearly all of elements, were 0.31 eV off, and 0.11 eV too low on average. Works between other compounds, and the distance, are unchecked. About a fifth of the library was added after this comparison: most of its magnets, ordered alloys and semimetals, every crystal of over 24 atoms, and those with Pr, Nd or a noble gas.", "properties": {"work of separation": {"bar": "missed, with an error in a change of 1.18 J/m², against a bar of 0.45 and 1.44 for predicting no change", "least_change_taken_as_resolved": "1.45 J/m²"}, "contact potential": {"bar": "missed, with an error in a change of 0.41 eV, against a bar of 0.30 and 0.82 for predicting no change", "least_change_taken_as_resolved": "0.45 eV"}}}, "warnings": ["r²SCAN often makes a magnetic metal's moments too large, as it may FePd's.", "Nothing tests how far the two crystals would react in time, or whether this interface could be grown. Other faces, endings or oxygen contents can give very different values."], "substrate": {"formula": "FePd", "space_group": "P4/mmm", "lattice_lengths_A": [2.7, 2.7, 3.721], "face": "(101)", "cells_in_the_ending": 1, "outer_planes_before_relaxing": "FePd, FePd at 2.2 Å", "on_the_relaxed_bare_face": "each element's outermost atom lies at a depth of 0.0 Å for Pd and 0.1 Å for Fe", "bare_work_function_eV": 4.71}, "film": {"formula": "Ru", "space_group": "P6_3/mmc", "lattice_lengths_A": [2.699, 2.699, 4.267], "face": "(0001)", "cells_in_the_ending": 1, "outer_planes_before_relaxing": "Ru, Ru at 2.1 Å", "note": "The lattice lengths are the unstrained crystal's, and the bare levels the strained film's.", "bare_work_function_eV": 5.16}, "fit": "2 cells of Ru(0001) on 1 of FePd(101), with [11-20] along [010], in 12.4 Å² and 24 atoms; the film is strained by +0.0% and −1.7% in the plane and +0.5% along its normal", "values": {"work_of_separation_J_per_m2": 4.74, "shortest_distance_across_A": 2.64, "contact_potential_eV": 0.45}, "standard_errors": {}, "definitions": {"work_of_separation_J_per_m2": "The energy to part the interface into two relaxed slabs, with the film still strained.", "shortest_distance_across_A": "The shortest distance between an atom of the substrate and one of the film.", "contact_potential_eV": "The film's work function less the substrate's, on the bare faces that join."}, "search": ["the learned potential PET-MAD, with D3's dispersion, relaxed 32 placings, and has a work of separation of 5.97 J/m² for this one", "FePd ends, before relaxing and in one cell of its face, in FePd, FePd at 2.2 Å", "Ru ends, before relaxing and in one cell of its face, in Ru, Ru at 2.1 Å", "FePd's (101) is (111) on the fcc-like axes that are often used for it", "the potential has no spin, and was given Cr in place of Fe", "in the search, magnetic FePd kept its bulk's structure throughout"], "other_endings": [], "bonding": "shortest distance across 2.64 Å (Ru–Fe, the film's atom first); contacts within 1.17 times their covalent radii and 0.7 Å of both atoms' shortest: Ru–Fe 24.2 per nm² at 2.64–2.65 Å, Ru–Pd 24.2 per nm² at 2.73–2.74 Å", "magnetism": ["bulk FePd is ferromagnetic, with 3.2 µB on Fe and 3.5 µB for each formula unit, which came lowest from 6 collinear starts in VASP's r²SCAN before it was relaxed, by 87 meV for each magnetic atom; longer and non-collinear orders weren't tried, and the real crystal's may differ", "in our DFT code's spheres, which differ from VASP's, its magnetic atoms nearest the interface have 3.2 µB on Fe, against 3.3 µB on Fe at the bare face; inside the slab they have 3.3 µB on Fe", "with spins started as in the bulk, the joined cell has 20.7 µB, and its parts 21.1"], "moments_of_the_structures_atoms_bohr_magnetons": [3.35, 0.33, 3.27, 0.39, 3.27, 0.37, 3.23, 0.38, 3.25, 0.37, 3.24, 0.29, -0.02, -0.05, 0.04, -0.02, -0.04, -0.04, -0.04, -0.0, -0.01, 0.04, -0.16, 0.07], "structure": {"cell_A": [[2.7, 0.0, 0.0], [0.0, 4.598, 0.0], [0.0, 0.0, 38.4]], "symbols": "Fe Pd Fe Pd Fe Pd Fe Pd Fe Pd Fe Pd Ru Ru Ru Ru Ru Ru Ru Ru Ru Ru Ru Ru", "substrate_atoms": 12, "positions_from_the_learned_potential_A": [[0.0, 1.27, 7.37], [1.35, 3.57, 7.37], [0.0, 2.85, 9.56], [1.35, 0.55, 9.56], [0.0, 4.44, 11.74], [1.35, 2.14, 11.74], [0.0, 1.43, 13.93], [1.35, 3.73, 13.93], [0.0, 3.01, 16.11], [1.35, 0.71, 16.11], [0.0, 0.0, 18.3], [1.35, 2.3, 18.3], [0.01, 0.01, 31.03], [1.36, 0.76, 28.97], [0.01, 0.0, 26.81], [1.36, 0.76, 24.68], [0.01, 0.01, 22.54], [1.35, 0.74, 20.39], [1.36, 2.3, 31.03], [0.01, 3.06, 28.97], [1.36, 2.3, 26.81], [0.01, 3.06, 24.68], [1.35, 2.3, 22.55], [0.0, 3.07, 20.44]], "relaxed_positions_A": [[0.0, 1.27, 7.37], [1.35, 3.57, 7.37], [0.0, 2.85, 9.56], [1.35, 0.55, 9.56], [0.0, 4.44, 11.74], [1.35, 2.14, 11.74], [0.0, 1.43, 13.95], [1.35, 3.74, 13.91], [0.0, 2.97, 16.05], [1.35, 0.66, 16.14], [0.0, 0.07, 18.35], [1.35, 2.4, 18.25], [0.0, 0.07, 31.1], [1.35, 0.82, 29.04], [0.0, 0.07, 26.88], [1.35, 0.84, 24.72], [0.0, 0.07, 22.58], [1.35, 0.83, 20.49], [1.35, 2.37, 31.1], [0.0, 3.12, 29.04], [1.35, 2.37, 26.88], [0.0, 3.14, 24.72], [1.35, 2.37, 22.59], [0.0, 3.13, 20.5]], "largest_force_eV_per_A": 0.035}, "run_times": ["structure search with the learned potential PET-MAD and D3 (24 atoms): 77 s on 16 vCPUs (AMD EPYC).", "r²SCAN+rVV10 relaxation of a slab in our DFT code, 3 runs (12 to 24 atoms): 18 to 257 s each on 16 vCPUs (AMD EPYC, Intel Xeon).", "r²SCAN+rVV10 single point of a slab in our DFT code, 3 runs (12 to 24 atoms): 13 to 192 s each on 16 vCPUs (AMD EPYC, Intel Xeon)."]}